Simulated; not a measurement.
{"formula": "InH3Br6", "space_group": "R-3", "property": "Bader charges", "method": {"name": "r²SCAN+rVV10, with Bader's analysis of the density", "program": "our DFT code", "known_error": "In our tests on over 100 crystals, our DFT code's and VASP's mean charges of an element differed by 0.01 e in the median, and by about 0.3 e at most, in perchlorates, where our DFT code's match a calculation with all the electrons."}, "notes": ["A Bader charge is not an oxidation state: in a salt it's usually smaller, and in an alloy it also counts how the atoms share the space.", "Our own script averages the atoms' charges, and gives any maximum of the density on a bond between two like atoms of a non-metal or metalloid to those atoms.", "The remaining notes are on the crystal's structure and ground state.", "The gap of a halide in r²SCAN+rVV10 is typically 25 to 35% too narrow, by our tests."], "values": {"mean_charges_e": {"In": 1.53, "H": 0.29, "Br": -0.4}, "mean_basin_volumes_Å3": {"In": 15.3, "H": 3.7, "Br": 37.2}}, "structure": {"cell": {"a": 12.395, "c": 11.588}, "sites": [["In", "3a", 0, 0, 0], ["In", "3b", 0, 0, 0.5], ["H", "18f", 0.0895, 0.1815, 0.2471], ["Br", "18f", 0.0116, 0.1851, 0.3692], ["Br", "18f", 0.0195, 0.8288, 0.1272]], "relaxed_in": "r²SCAN+rVV10", "starting_structure": "a calculated one from the Alexandria database"}, "ground_state": {"method": "r²SCAN+rVV10", "program": "our DFT code", "energy_above_hull_meV_per_atom": 54, "magnetic_order": "none"}, "notes_on_the_results": {"notes": ["The basins leave out 3% of the cell, where the density is under 0.001 electrons per bohr³."]}, "run_times": {"this_property": ["Our DFT code, r²SCAN+rVV10 single point with Bader charges (20 atoms, 100 k-points): 46 s on 16 vCPUs (Intel Xeon)."]}}